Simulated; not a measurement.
{"material": "amorphous SiO₂/largely crystalline HfO₂ with an oxide layer of 75% Ac and 25% Lu", "family": "dipole layers between amorphous silica and largely crystalline hafnia", "design": {"dopant": "Ac", "codopant": "Lu", "share": 25}, "added_cations_1e14_per_cm2": {"Ac": 5.44, "Lu": 1.81}, "method": "Learned potentials made this structure. NEP89 quenched the two films, and PET-MAD relaxed them, and then, with every mass set to 25 u, melted the middle of the stack at 5000 K, held it at 3200 K for 4.5 ps, cooled it to 1400 K in 9 ps and then to 100 K, and relaxed it. r²SCAN at 500 eV (PAW, Γ point, dipole correction) then relaxed it for up to 12 steps, towards 0.12 eV/Å. Atoms tagged 0 stayed where the potentials put them, and those tagged 2 moved as one body. The undoped stacks' and crystalline oxides' values were calculated beforehand in the DFT code, with the same PAW files. A threshold shift is the vacuum step of a blank, which is the same stack with a layer of HfO₂, less this stack's.", "check_against_measurements": "This method missed its check: for six elements, differences between mean shifts were 0.32 V off, where 0.25 was allowed and predicting no change gives 0.44. That supports a large change's direction, and not its size. The other quantities are unchecked. No measured shift was compared for Ac. No measured shift was compared for Lu.", "limits": "There is no silicon channel, gate metal or fixed charge, and the layer was put at the interface by hand. The potentials have no explicit long-range electrostatics. PET-MAD's energies favour large dipoles more than r²SCAN's do, so it probably exaggerates differences between layers. The slab's free faces can set its gap. The melt's height is fixed by an assumed volume for each oxide, which the added thickness mostly repeats.", "note": "This is one small glass. Its step scatters from glass to glass by 0.6 to 1.2 V, depending on the layer, so only the mean of many is a prediction. A state's shares are as the DFT code divides it among the atoms, and another division would give other shares.", "zero_of_the_shifts": "The blank only adds HfO₂ to HfO₂, which should shift nothing, yet its vacuum step lies 0.26 ± 0.05 V from that of the stack with no layer, for an unknown cause. So the zero of these shifts is unsure by about that much, and those from the blank were mostly more negative than the measured ones.", "threshold_shift_of_all_cells_V": {"mean": -0.499, "standard_error": 0.071, "cells": 128, "mean_from_the_stack_with_no_layer": -0.234}, "r2SCAN": {"vacuum_step_hafnia_less_silica_eV": -1.37, "slab_gap_eV": 4.289, "highest_filled_state_shares": {"O": 0.93, "Si": 0.04, "Hf": 0.0, "Ac": 0.0, "Lu": 0.04}, "lowest_empty_state_shares": {"O": 0.53, "Si": 0.01, "Hf": 0.31, "Ac": 0.13, "Lu": 0.01}, "threshold_shift_V": 0.419, "largest_force_left_eV_per_angstrom": 0.117, "dopants": {"Ac": {"effective_coordination_number": 5.85, "oxygen_bond_angstrom": 2.538, "share_of_its_oxygens_on_Si": 0.25, "share_of_its_oxygens_on_Hf": 0.79}, "Lu": {"effective_coordination_number": 4.71, "oxygen_bond_angstrom": 2.179, "share_of_its_oxygens_on_Si": 0.78, "share_of_its_oxygens_on_Hf": 0.22}}, "Si_O_Si_bridges": 43, "oxygens_on_one_Si": 10, "O_O_bonds": 0}, "structure_from_the_learned_potentials": {"cell_angstrom": [10.5, 10.5, 30.0], "elements": "O O O O Si O O Si O O O Si O O Si O O Si O O O O O O O O O O Si O Si O Si O O Si O Si O O O O Si O Si O O Si O O Si Si Si O O Si O O O O O Si Si O Si Si O Si Si Si O O O O O O O O O O Hf Hf Hf Hf Hf O Hf O O Hf Hf O O O O O O O O Hf O O O Hf Hf O Hf O O Hf Hf O Hf O O Hf O O O O O O Hf O O Hf Hf Hf O O Hf Hf Hf O Hf O O O O O O O O O Ac O Ac O Ac Lu O O O Ac O O Lu O Ac O O Ac O O", "tags": "01000010101100001000110010110110011101110110101010101000111111100011011021212121222121112212122222112212122111122221211112211211211122221111122111111111111111111111", "positions_angstrom": [[1.927, 1.31, 7.823], [1.991, 7.065, 18.687], [3.949, 4.829, 6.052], [0.362, 1.265, 5.702], [1.901, 1.433, 6.19], [4.692, 8.739, 5.568], [6.164, 7.375, 12.171], [2.369, 4.428, 6.182], [9.416, 3.502, 13.604], [0.579, 6.617, 7.626], [0.721, 5.511, 12.107], [5.761, 5.788, 11.79], [9.398, 4.539, 7.403], [5.057, 4.369, 8.252], [8.849, 8.543, 6.247], [2.846, 0.21, 5.676], [0.858, 9.342, 12.257], [0.757, 1.27, 8.939], [10.086, 7.746, 5.526], [2.122, 8.178, 6.047], [7.105, 1.112, 11.133], [10.184, 7.396, 10.183], [7.41, 8.107, 5.614], [7.438, 3.297, 8.628], [2.15, 2.402, 12.449], [5.612, 6.641, 6.861], [4.618, 7.956, 9.74], [3.402, 8.59, 11.992], [5.364, 5.053, 6.822], [2.154, 6.95, 10.299], [3.355, 1.586, 13.078], [6.166, 9.104, 7.686], [8.04, 3.655, 7.151], [8.904, 1.846, 15.866], [0.245, 5.036, 9.736], [9.049, 8.253, 9.44], [9.86, 1.13, 8.135], [0.08, 10.186, 11.108], [5.319, 2.666, 10.131], [0.534, 2.488, 9.949], [2.357, 2.89, 5.628], [9.677, 0.799, 11.987], [7.668, 7.937, 11.859], [6.804, 4.389, 6.34], [8.388, 2.622, 14.497], [1.598, 4.3, 7.637], [4.603, 1.132, 12.094], [5.981, 8.136, 6.378], [8.666, 7.04, 12.698], [1.528, 5.65, 5.427], [5.523, 1.205, 10.761], [9.491, 1.085, 6.548], [6.096, 3.864, 9.388], [8.904, 10.156, 6.096], [3.611, 9.394, 7.874], [0.962, 7.053, 6.108], [3.923, 2.349, 14.403], [9.343, 9.682, 10.169], [7.674, 7.872, 10.23], [1.171, 0.062, 9.989], [6.407, 5.061, 10.472], [8.073, 0.563, 12.282], [3.583, 7.406, 10.871], [8.875, 8.168, 7.822], [4.966, 9.235, 8.765], [0.256, 5.11, 8.141], [4.175, 6.031, 11.557], [0.726, 6.278, 10.71], [3.306, 9.262, 6.274], [2.285, 9.156, 13.051], [5.208, 0.02, 9.718], [8.444, 2.309, 6.328], [2.574, 6.525, 24.511], [2.654, 0.156, 20.82], [2.57, 1.275, 24.514], [2.583, 9.292, 17.202], [6.072, 8.965, 24.57], [7.444, 5.085, 18.642], [4.319, 1.315, 22.56], [8.473, 7.62, 19.037], [9.572, 5.154, 23.04], [4.322, 2.568, 24.144], [0.823, 7.817, 24.141], [8.116, 7.692, 16.887], [7.821, 7.818, 24.141], [0.544, 8.323, 20.185], [0.892, 6.292, 20.278], [9.348, 0.092, 20.869], [7.821, 1.318, 22.559], [0.822, 2.567, 24.142], [5.847, 3.83, 18.861], [2.572, 8.965, 24.573], [6.174, 4.99, 13.111], [0.824, 4.039, 22.753], [0.818, 1.316, 22.558], [2.572, 3.716, 24.571], [9.571, 6.522, 24.512], [7.819, 6.567, 22.557], [7.352, 3.72, 15.14], [2.274, 9.143, 19.149], [6.07, 6.524, 24.511], [9.572, 3.713, 24.565], [2.628, 5.537, 20.943], [2.574, 10.404, 23.045], [9.678, 9.383, 19.189], [6.072, 1.275, 24.514], [6.072, 5.154, 23.04], [4.572, 3.329, 17.269], [9.563, 5.526, 20.871], [7.735, 6.265, 20.346], [4.348, 1.323, 20.458], [7.822, 9.29, 22.754], [6.072, 10.404, 23.044], [9.572, 8.962, 24.565], [6.072, 3.716, 24.568], [7.792, 1.376, 20.359], [4.32, 6.565, 22.554], [9.164, 2.633, 19.715], [9.909, 8.665, 17.264], [1.725, 2.686, 17.458], [7.743, 10.426, 18.725], [4.322, 4.038, 22.754], [4.322, 7.816, 24.142], [6.066, 2.54, 20.381], [6.217, 8.361, 17.507], [7.822, 2.568, 24.142], [7.426, 0.723, 16.787], [5.825, 9.189, 19.239], [4.322, 9.288, 22.755], [4.494, 0.248, 18.74], [2.702, 4.343, 18.023], [4.431, 6.491, 20.444], [9.574, 10.403, 23.042], [0.826, 9.29, 22.755], [2.572, 5.153, 23.041], [7.821, 4.04, 22.752], [9.299, 6.098, 16.134], [3.372, 2.873, 19.708], [6.022, 5.172, 20.875], [6.091, 0.032, 20.884], [0.755, 0.096, 18.816], [9.572, 1.271, 24.514], [0.821, 6.564, 22.557], [2.755, 5.289, 16.279], [1.317, 7.355, 16.287], [7.12, 2.44, 17.907], [5.874, 8.907, 14.664], [4.018, 8.369, 19.829], [4.857, 4.424, 15.116], [0.452, 3.38, 11.807], [7.633, 9.479, 12.538], [6.244, 7.652, 20.477], [2.859, 0.096, 13.667], [3.32, 1.063, 16.609], [4.442, 5.38, 18.782], [7.878, 9.43, 15.786], [8.245, 5.607, 14.194], [6.863, 6.858, 15.318], [9.299, 3.855, 17.571], [0.83, 4.696, 18.935], [7.718, 1.387, 13.637], [0.966, 2.089, 20.183], [5.694, 0.489, 15.949], [2.211, 8.196, 14.309]]}, "structure_after_r2SCAN": {"cell_angstrom": [10.5, 10.5, 30.0], "elements": "O O O O Si O O Si O O O Si O O Si O O Si O O O O O O O O O O Si O Si O Si O O Si O Si O O O O Si O Si O O Si O O Si Si Si O O Si O O O O O Si Si O Si Si O Si Si Si O O O O O O O O O O Hf Hf Hf Hf Hf O Hf O O Hf Hf O O O O O O O O Hf O O O Hf Hf O Hf O O Hf Hf O Hf O O Hf O O O O O O Hf O O Hf Hf Hf O O Hf Hf Hf O Hf O O O O O O O O O Ac O Ac O Ac Lu O O O Ac O O Lu O Ac O O Ac O O", "tags": "01000010101100001000110010110110011101110110101010101000111111100011011021212121222121112212122222112212122111122221211112211211211122221111122111111111111111111111", "positions_angstrom": [[1.927, 1.31, 7.823], [1.992, 6.623, 18.377], [3.949, 4.829, 6.052], [0.362, 1.265, 5.702], [1.901, 1.433, 6.19], [4.692, 8.739, 5.568], [6.16, 7.248, 12.157], [2.369, 4.428, 6.182], [9.438, 3.296, 13.438], [0.579, 6.617, 7.626], [0.773, 5.528, 12.091], [5.75, 5.687, 11.721], [9.398, 4.539, 7.403], [5.057, 4.369, 8.252], [8.849, 8.543, 6.247], [2.846, 0.21, 5.676], [0.877, 9.181, 12.169], [0.757, 1.27, 8.939], [10.086, 7.746, 5.526], [2.122, 8.178, 6.047], [7.142, 1.003, 11.025], [10.212, 7.395, 10.15], [7.41, 8.107, 5.614], [7.438, 3.297, 8.628], [2.185, 2.325, 12.327], [5.612, 6.641, 6.861], [4.673, 7.88, 9.637], [3.453, 8.576, 11.788], [5.364, 5.053, 6.822], [2.172, 6.894, 10.195], [3.357, 1.477, 12.979], [6.166, 9.104, 7.686], [8.04, 3.655, 7.151], [9.019, 1.526, 15.639], [0.224, 5.032, 9.734], [9.038, 8.221, 9.431], [9.86, 1.13, 8.135], [0.085, 10.098, 11.079], [5.349, 2.651, 10.13], [0.543, 2.508, 9.905], [2.357, 2.89, 5.628], [9.68, 0.657, 11.992], [7.664, 7.807, 11.823], [6.804, 4.389, 6.34], [8.446, 2.374, 14.347], [1.598, 4.3, 7.637], [4.632, 1.074, 12.037], [5.981, 8.136, 6.378], [8.673, 6.859, 12.589], [1.528, 5.65, 5.427], [5.557, 1.176, 10.726], [9.491, 1.085, 6.548], [6.1, 3.846, 9.371], [8.904, 10.156, 6.096], [3.611, 9.394, 7.874], [0.962, 7.053, 6.108], [3.89, 2.176, 14.328], [9.336, 9.654, 10.12], [7.676, 7.78, 10.19], [1.163, 0.057, 9.979], [6.451, 5.065, 10.391], [8.063, 0.396, 12.189], [3.617, 7.335, 10.744], [8.875, 8.168, 7.822], [4.966, 9.235, 8.765], [0.256, 5.11, 8.141], [4.174, 5.955, 11.441], [0.746, 6.277, 10.682], [3.306, 9.262, 6.274], [2.346, 9.029, 12.896], [5.172, 0.021, 9.684], [8.444, 2.309, 6.328], [2.598, 6.054, 24.212], [2.682, -0.321, 20.551], [2.594, 0.804, 24.215], [2.658, 8.832, 16.904], [6.096, 8.494, 24.27], [7.429, 4.689, 18.357], [4.343, 0.844, 22.26], [8.47, 7.232, 18.762], [9.597, 4.682, 22.74], [4.346, 2.097, 23.845], [0.847, 7.346, 23.842], [8.134, 7.308, 16.635], [7.845, 7.346, 23.842], [0.558, 7.892, 19.894], [0.903, 5.872, 20.0], [9.373, -0.34, 20.566], [7.845, 0.846, 22.26], [0.846, 2.096, 23.843], [5.872, 3.382, 18.638], [2.597, 8.494, 24.274], [6.167, 4.778, 12.959], [0.848, 3.568, 22.454], [0.842, 0.845, 22.258], [2.597, 3.245, 24.272], [9.595, 6.05, 24.212], [7.844, 6.096, 22.258], [7.462, 3.467, 15.05], [2.314, 8.682, 18.827], [6.094, 6.053, 24.212], [9.596, 3.242, 24.266], [2.65, 5.11, 20.643], [2.599, 9.932, 22.746], [9.723, 8.967, 18.889], [6.096, 0.804, 24.215], [6.096, 4.683, 22.741], [4.555, 2.887, 17.105], [9.571, 5.115, 20.587], [7.749, 5.838, 20.042], [4.359, 0.858, 20.172], [7.846, 8.819, 22.454], [6.096, 9.933, 22.745], [9.597, 8.49, 24.266], [6.097, 3.244, 24.269], [7.804, 0.935, 20.03], [4.344, 6.094, 22.255], [9.167, 2.229, 19.494], [9.937, 8.276, 16.977], [1.679, 2.342, 17.238], [7.767, 9.998, 18.402], [4.346, 3.567, 22.455], [4.346, 7.345, 23.842], [6.073, 2.073, 20.144], [6.162, 7.911, 17.221], [7.847, 2.097, 23.843], [7.472, 0.361, 16.48], [5.832, 8.753, 18.957], [4.346, 8.817, 22.456], [4.49, -0.22, 18.472], [2.711, 3.968, 17.816], [4.46, 6.054, 20.16], [9.598, 9.932, 22.743], [0.85, 8.819, 22.456], [2.597, 4.682, 22.742], [7.846, 3.569, 22.453], [9.356, 5.77, 15.859], [3.37, 2.415, 19.482], [6.051, 4.714, 20.592], [6.117, -0.436, 20.598], [0.816, -0.354, 18.497], [9.597, 0.8, 24.215], [0.845, 6.093, 22.258], [2.785, 4.913, 16.08], [1.318, 6.944, 15.937], [7.158, 2.006, 17.712], [5.624, 8.467, 14.716], [4.036, 7.91, 19.547], [4.962, 4.178, 15.062], [0.507, 3.375, 11.764], [7.644, 9.335, 12.451], [6.253, 7.202, 20.187], [2.808, -0.011, 13.515], [3.257, 0.74, 16.373], [4.488, 4.964, 18.51], [7.834, 9.04, 15.574], [8.254, 5.323, 13.984], [6.835, 6.434, 15.155], [9.343, 3.491, 17.333], [0.825, 4.3, 18.694], [7.651, 1.22, 13.523], [0.965, 1.629, 19.888], [5.696, 0.155, 15.757], [2.463, 7.997, 14.096]]}, "run_times": ["melt and quench of 2 cells with the learned potential PET-MAD, 64 runs (164 atoms): 3,224 to 7,169 s each on 4 vCPUs (AMD EPYC, Intel Xeon).", "r²SCAN relaxation, 128 runs (164 atoms): 343 to 2,541 s each on 16 vCPUs (AMD EPYC, Intel Xeon).", "HSE06 single point, 4 runs (164 atoms): 760 to 2,092 s each on 16 vCPUs (AMD EPYC, Intel Xeon)."]}